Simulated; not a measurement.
{"formula": "RbLiCaI4", "space_group": "P2_1/m", "property": "electric field gradients and quadrupole couplings", "method": {"name": "r²SCAN+rVV10", "program": "dft", "known_error": "In our tests on 74 crystals, 83 quadrupole couplings of various elements lay typically 10% from the measured ones, and within 25% four times in five, though small ones can be far off."}, "notes": ["The gradients are for atoms at rest. Vzz is the tensor's principal value of largest size. A coupling is the size of eQVzz/h, for the isotope's tabulated quadrupole moment Q (Stone, IAEA, INDC(NDS)-0833, 2021). A site's number counts its element's sites in the structure's order.", "Spin–orbit coupling is left out, which can move the gradients at and beside I. In our tests it moved some heavy elements' by next to nothing, and Bi's in Bi₂Se₃ by over half.", "The remaining notes are on the crystal's structure and ground state.", "The gap of a halide in r²SCAN+rVV10 is typically 25 to 35% too narrow, by our tests.", "With spin–orbit coupling a gap in r²SCAN+rVV10 is usually too narrow, so it needn't be nearer the real one than the gap without."], "caution": "Some of these results are doubtful; see the notes after them.", "structure": {"cell": {"a": 7.377, "b": 7.933, "c": 9.724, "beta": 109.26}, "sites": [["Rb", "2e", 0.2176, 0.25, 0.0497], ["Li", "2e", 0.7691, 0.25, 0.677], ["Ca", "2e", 0.2239, 0.25, 0.5565], ["I", "2e", 0.5323, 0.25, 0.4062], ["I", "2e", 0.5711, 0.25, 0.8613], ["I", "4f", 0.024, 0.5072, 0.7143]], "relaxed_in": "r²SCAN+rVV10", "starting_structure": "a calculated one from the Alexandria database"}, "values": {"sites": {"Rb": {"Vzz_1e21_V_per_m2": -2.54, "asymmetry": 0.32, "isotope": "87Rb", "quadrupole_coupling_size_MHz": 8.21, "highest_NQR_line_MHz": 4.17}, "Li": {"Vzz_1e21_V_per_m2": -0.023, "asymmetry": 0.95, "isotope": "7Li", "quadrupole_coupling_size_MHz": 0.022, "highest_NQR_line_MHz": 0.012}, "Ca": {"Vzz_1e21_V_per_m2": -1.85, "asymmetry": 0.87, "isotope": "43Ca", "quadrupole_coupling_size_MHz": 1.82, "highest_NQR_line_MHz": 0.359}, "I1": {"Vzz_1e21_V_per_m2": -7.12, "asymmetry": 0.62, "Vzz_axis": "along b", "isotope": "127I", "quadrupole_coupling_size_MHz": 118, "highest_NQR_line_MHz": 33.4}, "I2": {"Vzz_1e21_V_per_m2": -9.11, "asymmetry": 0.51, "Vzz_axis": "along b", "isotope": "127I", "quadrupole_coupling_size_MHz": 151, "highest_NQR_line_MHz": 43.4}, "I3": {"Vzz_1e21_V_per_m2": -7.92, "asymmetry": 0.14, "Vzz_axis": "at 15° to its shortest bond (to Li)", "isotope": "127I", "quadrupole_coupling_size_MHz": 132, "highest_NQR_line_MHz": 39.4}}}, "ground_state": {"method": "r²SCAN+rVV10", "program": "dft", "energy_above_hull_meV_per_atom": 57, "magnetic_order": "none"}, "notes_on_the_results": {"notes": ["By Löwdin's projections, I1's p orbital along the axis of Vzz holds 1.90 electrons, and the two across it 1.85 each on average; I2's p orbital along the axis of Vzz holds 1.92 electrons, and the two across it 1.86 each on average; I3's p orbital along the axis of Vzz holds 1.88 electrons, and the two across it 1.84 each on average. These counts move charge from anions to cations, so they compare only between sites with like neighbours, and to about 0.03 electron. In our tests an imbalance of under 0.2 electron followed the gradient poorly.", "Where the asymmetry is near 1, Vzz's sign and axis say little."]}, "run_times": {"this_property": ["r²SCAN+rVV10 single point with electric field gradients (14 atoms, 72 k-points): 17 s on 16 vCPUs (Intel Xeon).", "r²SCAN+rVV10 single point (14 atoms, 72 k-points): 27 s on 16 vCPUs (Intel Xeon).", "Together these used 12 vCPU-minutes."]}}